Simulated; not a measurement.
{"material": "amorphous Ga₂O₃", "defect": "B in place of Ga", "method": "These results are calculated by density functional theory, in the hybrid HSE06 unless a key names another functional. The film is modelled by 6 periodic cells, with no surface, which were chosen from 8 for a low energy and a wide gap. First the learned potential PET-MAD-S 1.6 quenched them from the melt at about 50 K/ps, with springs to keep hot anions from pairing. r²SCAN then aged each by keeping whichever of over 100 local disturbances lowered it, and r²SCAN+rVV10 relaxed it to zero stress. Plain r²SCAN then relaxed its atoms once more. Each site is a random Ga atom of a cell. The film only relaxes about the defect, and isn't melted or annealed with it, so an impurity that was there during growth may be bonded otherwise. Our plane-wave PAW DFT code relaxed each charge at fixed volume and spin, first in r²SCAN (500 eV) from distorted starts and from the neighbouring charges' structures, and then in HSE06 (450 eV) from the best of those, at the k-point (¼, ¼, ¼), with Γ too for the band edges. Spin–orbit coupling and zero-point motion are left out. Charged cells have Kumagai and Oba's correction, and vertical levels that of Gake et al., both in our own code, with the film's dielectric constants from perturbation theory in r²SCAN, at Γ in one to three of its cells.", "known_error": "In our tests, mostly on vacancies, H and main-group guests in oxides and nitrides, a site's thermodynamic level in HSE06 moved by 0.05 eV in VASP at the same structures (root mean square), by 0.2 in a cell four times as large, and by 0.2 with 60% more starts, which moved a mean of six sites by 0.1. Most hardly moved, and a few by 1 eV or more. Those starts moved HSE06's vertical levels by 0.4 eV, and formation energies in both HSE06 and r²SCAN by 0.2, apart from two sites in Si₃N₄. Where we compared them, HSE06's gaps of such cells lay from about 1.5 eV under measured ones (SiO₂ and AlN) to about 1 over (Nb₂O₅), so whether a level near an edge is in a real film's gap isn't settled.", "check_against_measurements": "In HSE06, eleven vertical levels in amorphous oxides were 0.9 eV from measured absorption, photoemission and detrapping energies (root mean square), which misses our bar of 0.6, though an absorption also has the attraction that these leave out. The error in a change was 1.2 eV, against 2.1 for predicting none. HSE06's thermodynamic levels in two silicate glasses failed against redox potentials in melts: under 80% of pairs were in order, and changes were worse than predicting none. A melt compensates each charge and these cells don't, and the errors follow the defect's charge, by about 1 eV for each unit.", "definitions": "A level is the Fermi level at which two relaxed charges are equal in energy, whatever barrier lies between them. A vertical level keeps the atoms of its first charge, and has no attraction between electron and hole. Each method's edges are its own highest filled and lowest empty levels of the same cell with nothing added. They can be tail states, and they and the film's own traps can lie on the miscoordinated atoms that a fast quench leaves. U is the level at which a charge gains an electron less that at which it loses one. It is given only at sites where every carrier is on or beside the defect, and the spin on the B changes in both steps with no bond between anions made or broken, so its mean needn't be the difference of the mean levels. A carrier counts as spread if under about half of it lies in a sphere of 15 atoms' volume. So small a cell can't hold a shallow, hydrogen-like state. A state with no unpaired electron is spin-restricted. Each method has its own state of each charge, which is the lowest that it found, except that one with a spread carrier has to be 0.7 eV lower to count, and one with a carrier trapped elsewhere 0.5 eV. Charges that weren't tried can be lower, as the film itself can trap further carriers. A bond is any contact within 0.45 Å of the covalent radii's sum that no third atom bridges at over 80°. Formation energies have the Fermi level at the method's own valence edge, and exchange atoms with α-rhombohedral B and α-Ga. They leave out what the glass itself gained, where undoing the defect shows a gain. If the B held all the change, its formal valence would be the charge plus 3. An atom's spin or share is that in its Voronoi cell.", "charges_tried": ["+1", "0", "−1"], "site": "5 of 6", "place_angstrom": [3.5, 2.39, 10.21], "bonds_of_the_Ga_that_was_there_in_r2scan": "O at 1.84, O at 1.92, O at 1.93, O at 1.94, O at 2.00 Å", "the_host_cells_atoms_by_number_of_bonds_in_r2scan": {"Ga": {"4": 17, "5": 22, "6": 3}, "O": {"2": 1, "3": 54, "4": 8}}, "structure_before_relaxing_made_from_the_r2scan_host": {"lattice_angstrom": [[10.882, 0.037, -0.084], [0.038, 10.499, -0.013], [-0.081, -0.012, 10.532]], "positions_angstrom": {"Ga1": [6.39, 2.27, 8.42], "Ga2": [7.03, 3.82, 4.78], "Ga3": [2.25, 4.35, 4.91], "Ga4": [0.13, 8.71, 8.74], "Ga5": [4.71, 9.32, 2.86], "Ga6": [4.74, 5.57, 3.38], "Ga7": [6.81, 8.85, 5.44], "Ga8": [7.49, 9.39, 2.06], "Ga9": [9.65, 9.71, 4.56], "Ga10": [5.75, 0.45, 0.28], "Ga11": [3.3, 2.16, 6.96], "Ga12": [8.71, 1.4, 6.09], "Ga13": [9.72, 4.22, 1.78], "Ga14": [6.18, 3.78, 1.15], "Ga15": [8.01, 6.52, 3.33], "Ga16": [10.08, 4.19, 5.67], "Ga17": [5.25, 7.58, 8.38], "Ga18": [0.63, 6.13, 3.08], "Ga19": [3.73, 9.44, 6.24], "Ga20": [4.33, 2.37, 3.46], "Ga21": [3.18, 7.29, 1.44], "Ga22": [5.77, 1.2, 5.47], "Ga23": [9.52, 2.74, 8.77], "Ga24": [3.07, 5.84, 9.56], "Ga25": [6.02, 7.25, 0.77], "Ga26": [4.87, 4.76, 6.8], "Ga27": [2.9, 10.19, 8.76], "Ga28": [0.58, 1.2, -0.06], "Ga29": [8.49, 0.08, 9.2], "Ga30": [8.65, 1.69, 1.49], "Ga31": [2.4, 0.4, 1.94], "Ga32": [0.32, 1.85, 3.88], "Ga33": [8.45, 7.88, 9.49], "Ga34": [7.88, 5.08, 9.71], "Ga35": [0.38, 5.89, -0.16], "Ga36": [10.35, 8.97, 1.28], "Ga37": [7.83, 6.4, 6.58], "Ga38": [0.29, 7.05, 6.09], "Ga39": [1.63, 9.01, 3.83], "Ga40": [1.24, 3.59, 8.26], "Ga41": [2.48, 4.13, 1.76], "O42": [3.3, 8.77, 4.62], "O43": [4.2, 0.75, 2.54], "O44": [6.68, 0.57, 9.2], "O45": [1.09, 10.23, 9.18], "O46": [3.31, 4.25, 0.1], "O47": [1.93, 6.86, 0.17], "O48": [5.47, 10.03, 6.07], "O49": [6.59, 7.87, 9.62], "O50": [7.78, 3.4, 8.97], "O51": [6.71, 4.86, 6.34], "O52": [6.95, 1.89, 6.66], "O53": [4.81, 3.92, 2.36], "O54": [4.06, 1.87, 5.28], "O55": [8.02, 7.46, 4.92], "O56": [10.19, 2.4, 2.28], "O57": [9.59, 5.05, 0.06], "O58": [0.23, 2.86, 9.76], "O59": [0.67, 10.34, 1.18], "O60": [6.36, 7.61, 6.83], "O61": [7.96, 3.42, 1.56], "O62": [9.43, 1.32, -0.16], "O63": [10.18, 0.94, 4.99], "O64": [4.86, 3.08, 7.71], "O65": [0.5, 3.53, 4.64], "O66": [2.97, 9.03, 2.12], "O67": [3.84, 8.72, 7.99], "O68": [7.64, 7.46, 1.82], "O69": [0.21, 8.63, 5.06], "O70": [11.5, 7.93, 2.47], "O71": [10.33, 7.66, 10.18], "O72": [4.34, 5.92, 8.11], "O73": [3.88, 0.43, 10.1], "O74": [8.68, 3.15, 5.12], "O75": [9.2, 9.07, 8.25], "O76": [1.01, 7.71, 7.57], "O77": [4.12, 4.98, 5.07], "O78": [0.69, 4.83, 1.65], "O79": [2.37, 3.75, 6.66], "O80": [9.24, 1.18, 7.84], "O81": [6.21, 2.33, 4.04], "O82": [9.22, -0.9, 2.78], "O83": [6.7, 5.23, 3.6], "O84": [2.81, 5.82, 2.65], "O85": [6.5, 5.37, 0.25], "O86": [10.45, 3.56, 7.34], "O87": [1.27, 6.02, 4.84], "O88": [5.7, 9.27, 1.15], "O89": [4.94, 7.18, 2.47], "O90": [2.6, 3.2, 3.38], "O91": [2.5, 2.25, 8.68], "O92": [1.51, 0.41, 3.61], "O93": [8.66, 9.34, 0.27], "O94": [6.35, 9.35, 3.68], "O95": [9.68, 5.94, 6.08], "O96": [2.8, 0.35, 7.02], "O97": [7.14, 0.73, 1.64], "O98": [4.34, 7.11, -0.1], "O99": [8.36, 6.29, 8.43], "O100": [9.62, 5.59, 3.08], "O101": [5.41, 2.44, 10.53], "O102": [2.17, 1.97, 0.94], "O103": [1.34, 5.28, 8.9], "O104": [8.18, 10.11, 5.59], "B105": [3.5, 2.39, 10.21]}}, "gap_in_hse06_ev": 3.75, "gap_in_r2scan_ev": 2.52, "levels": [{"charges": "+1/0", "above_valence_edge_in_hse06_ev": 0.74, "below_conduction_edge_in_hse06_ev": 3.01, "above_valence_edge_in_r2scan_ev": -0.06, "notes_on_hse06": ["Here the spin changes on the atoms beside the B, and hardly on the B itself."]}, {"charges": "0/−1", "above_valence_edge_in_hse06_ev": null, "below_conduction_edge_in_hse06_ev": null, "notes_on_hse06": ["Here there is no value, as a carrier is spread over the cell at charge −1."]}], "vertical_levels": [{"from_charge": "+1", "to_charge": "0", "above_valence_edge_in_hse06_ev": 2.75, "below_conduction_edge_in_hse06_ev": 1.0}], "states_in_hse06": [{"charge": "+1", "unpaired_electrons": 1, "carriers": "on or beside the defect", "lowest_of_the_charges_tried_at_fermi_levels": "below 0.74 eV", "formation_energy_in_r2scan_ev": -0.5, "correction_included_in_hse06_ev": -0.02, "bonds_of_the_added_B": "O at 1.47, O at 1.47, O at 1.48, O at 1.50 Å", "atoms_with_most_spin": [{"atom": "O91", "spin": 0.8, "from_the_added_atom_angstrom": 1.5, "bonds": "B at 1.47, Ga at 2.21 Å"}, {"atom": "O102", "spin": 0.1, "from_the_added_atom_angstrom": 1.5, "bonds": "B at 1.48, Ga at 2.01, Ga at 2.03 Å"}], "other_minima": [{"uncorrected_energy_over_this_in_hse06_ev": -0.32, "unpaired_electrons": 1, "carriers": "some trapped elsewhere in the film"}, {"uncorrected_energy_over_this_in_hse06_ev": 0.38, "unpaired_electrons": 1, "carriers": "some trapped elsewhere in the film"}, {"uncorrected_energy_over_this_in_hse06_ev": 0.64, "unpaired_electrons": 1}], "unpaired_electrons_tried_in_either_method": [1], "starts": {"HSE06": 4, "r²SCAN": 12}, "largest_force_ev_per_angstrom": 0.034, "relaxed_positions_of_atoms_that_moved_over_0.15_angstrom": {"Ga1": [6.45, 2.18, 8.17], "Ga4": [-0.03, 8.54, 8.66], "Ga5": [4.7, 9.24, 3.0], "Ga8": [7.54, 9.46, 1.91], "Ga10": [5.43, 0.58, 0.56], "Ga11": [3.54, 2.06, 6.8], "Ga19": [3.8, 9.53, 6.34], "Ga22": [5.89, 0.86, 5.12], "Ga27": [2.88, 10.0, 8.92], "Ga28": [0.33, 0.85, -0.37], "Ga29": [8.28, 0.09, 9.2], "Ga31": [2.57, 0.44, 1.61], "Ga39": [1.7, 9.16, 3.77], "O42": [3.33, 8.96, 4.7], "O43": [4.31, 0.78, 2.4], "O44": [6.51, 0.69, 9.3], "O45": [0.99, 10.03, 8.98], "O46": [3.53, 4.35, 0.19], "O48": [5.56, 10.0, 6.38], "O52": [6.9, 1.82, 6.41], "O54": [4.11, 1.54, 5.15], "O57": [9.68, 4.8, -0.11], "O58": [0.43, 2.48, 9.48], "O59": [0.75, 10.32, 1.03], "O61": [7.88, 3.48, 1.45], "O73": [3.54, 0.03, 10.49], "O76": [0.83, 7.46, 7.57], "O79": [2.35, 3.46, 6.69], "O89": [4.97, 7.25, 2.69], "O91": [3.03, 2.53, 9.17], "O92": [1.55, 0.51, 3.35], "O94": [6.22, 9.73, 3.94], "O96": [2.93, 0.43, 7.31], "O98": [4.32, 7.1, 0.07], "O101": [4.98, 2.49, 10.73], "O102": [2.63, 2.35, 0.92], "O103": [1.45, 5.13, 9.01], "B105": [3.54, 2.89, 10.5]}}, {"charge": "0", "unpaired_electrons": 0, "lowest_of_the_charges_tried_at_fermi_levels": "above 0.74 eV", "formation_energy_in_r2scan_ev": -0.56, "bonds_of_the_added_B": "O at 1.35, O at 1.39, O at 1.40 Å", "other_minima": [{"uncorrected_energy_over_this_in_hse06_ev": 0.2, "unpaired_electrons": 0}], "unpaired_electrons_tried_in_either_method": [0], "starts": {"HSE06": 2, "r²SCAN": 9}, "largest_force_ev_per_angstrom": 0.023, "relaxed_positions_of_atoms_that_moved_over_0.15_angstrom": {"Ga1": [6.29, 2.27, 8.61], "Ga4": [0.02, 8.64, 8.64], "Ga10": [5.59, 0.51, 0.4], "Ga11": [3.38, 2.23, 7.08], "Ga19": [3.75, 9.58, 6.3], "Ga22": [5.76, 1.27, 5.62], "Ga27": [2.88, 10.1, 8.92], "Ga28": [0.32, 0.99, -0.32], "Ga29": [8.33, 0.04, 9.18], "Ga31": [2.57, 0.4, 1.59], "Ga39": [1.69, 9.13, 3.74], "O42": [3.3, 8.95, 4.68], "O44": [6.53, 0.47, 9.23], "O45": [0.99, 10.17, 9.0], "O52": [6.98, 1.87, 6.8], "O58": [0.2, 2.7, 9.66], "O59": [0.76, 10.35, 1.01], "O73": [3.59, 0.11, 10.48], "O79": [2.27, 3.65, 6.7], "O91": [2.63, 2.46, 8.99], "O92": [1.55, 0.49, 3.35], "O96": [2.94, 0.47, 7.29], "O102": [2.41, 2.29, 0.88], "B105": [2.8, 2.91, 10.26]}}, {"charge": "−1", "unpaired_electrons": 1, "carriers": "some spread over the cell", "bonds_of_the_added_B": "O at 1.35, O at 1.39, O at 1.40 Å", "atoms_with_most_spin": [{"atom": "Ga36", "spin": 0.02, "from_the_added_atom_angstrom": 5.9, "bonds": "O at 1.91, O at 1.92, O at 1.95, O at 2.00, O at 2.11 Å"}], "other_minima": [{"uncorrected_energy_over_this_in_hse06_ev": 0.18, "unpaired_electrons": 1}], "unpaired_electrons_tried_in_either_method": [1], "starts": {"HSE06": 3, "r²SCAN": 17}, "largest_force_ev_per_angstrom": 0.006, "relaxed_positions_of_atoms_that_moved_over_0.15_angstrom": {"Ga1": [6.28, 2.27, 8.62], "Ga4": [0.02, 8.63, 8.63], "Ga10": [5.58, 0.51, 0.41], "Ga11": [3.38, 2.23, 7.08], "Ga19": [3.76, 9.58, 6.3], "Ga22": [5.78, 1.27, 5.62], "Ga27": [2.87, 10.09, 8.91], "Ga28": [0.31, 0.98, -0.32], "Ga29": [8.32, 0.03, 9.18], "Ga31": [2.57, 0.41, 1.59], "Ga39": [1.69, 9.13, 3.73], "O42": [3.32, 8.96, 4.66], "O44": [6.52, 0.47, 9.23], "O45": [0.99, 10.17, 8.99], "O52": [6.98, 1.88, 6.81], "O58": [0.2, 2.7, 9.66], "O59": [0.76, 10.35, 1.01], "O73": [3.59, 0.11, 10.48], "O79": [2.26, 3.64, 6.7], "O91": [2.64, 2.46, 8.99], "O92": [1.56, 0.49, 3.35], "O96": [2.93, 0.47, 7.29], "O102": [2.43, 2.3, 0.88], "B105": [2.82, 2.92, 10.26]}}]}